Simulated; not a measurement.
{"formula": "SnF2", "space_group": "Cc", "property": "Mössbauer parameters", "of": {"nucleus": "119Sn"}, "method": {"name": "r²SCAN+rVV10", "program": "dft", "known_error": "In our tests its isomer shifts missed 27 measured ones by 0.12 mm/s on average, and its splittings were typically a quarter off, and too large for tin(II)."}, "notes": ["The parameters are for atoms at rest. Velocities are for the γ ray of 23.87 keV. The splitting has the sign of eQVzz, for the excited level's tabulated quadrupole moment Q of −132 mb (Stone, IAEA, INDC(NDS)-0833, 2021). A site's number counts its element's sites in the structure's order.", "The isomer shift is against CaSnO₃ or SnO₂, from the density at the nucleus by a straight line that is fitted to the measured shifts of 27 sites. How well it ranks similar crystals hasn't been tested.", "Spin–orbit coupling is left out, which can move the gradients at and beside Sn. In our tests it moved some heavy elements' by next to nothing, and Bi's in Bi₂Se₃ by over half.", "The remaining notes are on the crystal's structure and ground state.", "The gap of a halide in r²SCAN+rVV10 is typically 25 to 35% too narrow, by our tests."], "caution": "The crystal's structure or ground state is in some doubt; see the notes after the results.", "structure": {"cell": {"a": 14.056, "b": 5.24, "c": 5.907, "beta": 109.58}, "sites": [["Sn", "4a", 0, 0.2362, 0], ["Sn", "4a", 0.2355, 0.2689, 0.6935], ["F", "4a", 0.0936, 0.0881, 0.5], ["F", "4a", 0.128, 0.3948, 0.8953], ["F", "4a", 0.2576, 0.0974, 0.3615], ["F", "4a", 0.433, 0.3916, 0.1461]], "relaxed_in": "r²SCAN+rVV10", "starting_structure": "a calculated one from the Alexandria database"}, "values": {"sites": {"Sn1": {"isomer_shift_mm_per_s": 3.58, "quadrupole_splitting_mm_per_s": 1.65, "Vzz_1e21_V_per_m2": -19.8, "asymmetry": 0.17, "Vzz_axis": "at 44° to its shortest bond (to F)"}, "Sn2": {"isomer_shift_mm_per_s": 3.71, "quadrupole_splitting_mm_per_s": 1.29, "Vzz_1e21_V_per_m2": -15.5, "asymmetry": 0.07, "Vzz_axis": "at 49° to its shortest bond (to F)"}}, "mean_isomer_shift_mm_per_s": 3.64}, "ground_state": {"method": "r²SCAN+rVV10", "program": "dft", "energy_above_hull_meV_per_atom": 38, "magnetic_order": "none"}, "notes_on_the_results": {"notes": ["By Löwdin's projections, Sn1's valence shell holds 1.77 s and 1.12 p electrons, of which the p orbital along the axis of Vzz holds 0.51 electrons, and the two across it 0.31 each on average; Sn2's valence shell holds 1.78 s and 1.12 p electrons, of which the p orbital along the axis of Vzz holds 0.47 electrons, and the two across it 0.32 each on average. These counts move charge from anions to cations, so they compare only between sites with like neighbours, and to about 0.03 electron. In our tests an imbalance of under 0.2 electron followed the gradient poorly. In a few test crystals an s electron was worth about +3.6 mm/s of shift, and a p electron −0.4.", "The remaining notes are on the crystal's structure and ground state.", "The crystal's relaxation moved far from the starting structure.", "The crystal lies 38 meV per atom above another structure of this formula, one from our own calculations in space group Pbcn.", "Another structure of this formula, a measured one (COD 1523455) in space group C2/c, lies 33 meV per atom below the crystal."]}, "run_times": {"this_property": ["r²SCAN+rVV10 single point with electric field gradients (12 atoms, 200 k-points): 11 s on 16 vCPUs (AMD EPYC).", "r²SCAN+rVV10 single point (12 atoms, 200 k-points): 14 s on 16 vCPUs (AMD EPYC).", "Together these used 6.7 vCPU-minutes."]}}